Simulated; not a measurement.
{"formula": "Ag3TeSe3Cl", "space_group": "R3m", "property": "relaxed structure and formation energy", "method": {"name": "r²SCAN+rVV10", "program": "dft"}, "notes": ["The values with spin–orbit coupling rest on a further run, with no atom moved. All the others leave it out.", "The hull is built from a list of measured and predicted phases of these elements, in the same method. Most of those were relaxed by a learned potential and then loosely by DFT, which in a few left the potential's cell as it was.", "In our tests the cohesive energies of 22 transition metals missed by 0.4 eV per atom on average, and a compound carries its elements' errors in proportion.", "Our list of phases has no other structure of this formula, so none was compared.", "r²SCAN+rVV10 puts Cu's and Ag's filled d levels too high, so such a compound's gap is typically 0.6 to 1.1 eV too narrow, and can close."], "values": {"formation_energy_eV_per_atom": -0.201, "energy_above_hull_meV_per_atom": 32, "cohesive_energy_eV_per_atom": 2.88, "band_gap_eV": 1.19, "gap_is_direct": false, "least_direct_gap_eV": 1.38, "density_g_per_cm3": 5.48, "volume_Å3_per_atom": 27.4, "magnetic_order": "none", "formation_energy_with_spin_orbit_eV_per_atom": -0.197, "band_gap_with_spin_orbit_eV": 1.15, "least_direct_gap_with_spin_orbit_eV": 1.35, "dimensions_of_bonding": 3, "is_polar": true, "nearest_neighbours_Å": {"Te–Se": 2.53, "Ag–Se": 2.59, "Ag–Cl": 2.67}, "neighbours": {"Ag": "3 Se (2 at 2.59 and 1 at 2.64 Å) and 1 Cl at 2.67 Å [AgSe₃Cl, with angles of 83, 108, 110 and 121°]", "Te": "3 Se at 2.53 Å [TeSe₃ trigonal pyramid]", "Se": "1 Te at 2.53 Å and 3 Ag (2 at 2.59 and 1 at 2.64 Å)", "Cl": "3 Ag at 2.67 Å"}, "shortest_distances_of_other_pairs_Å": {"Ag–Ag": 3.43}, "lowest_mixture_of_other_formulas": [{"formula": "AgTeSeCl", "space_group": "P2_1/c", "share_of_atoms": 0.5, "formation_energy_eV_per_atom": -0.359, "structure_is_by_analogy": true}, {"formula": "AgSe2", "space_group": "Pa-3", "share_of_atoms": 0.25, "formation_energy_eV_per_atom": -0.088, "structure_is_by_analogy": true}, {"formula": "Ag2Se", "space_group": "P2_12_12_1", "share_of_atoms": 0.25, "formation_energy_eV_per_atom": -0.125, "structure_is_from": "the Materials Project"}], "energy_above_that_mixture_meV_per_atom": 32}, "structure": {"cell": {"a": 8.051, "c": 11.714}, "sites": [["Ag", "9b", 0.1419, 0.8581, 0], ["Te", "3a", 0, 0, 0.6672], ["Se", "9b", 0.1572, 0.8428, 0.7752], ["Cl", "3a", 0, 0, 0.3222]], "relaxed_in": "r²SCAN+rVV10", "before_relaxation": {"source": "a calculated one, made by putting other elements into a structure from the Materials Project or the Crystallography Open Database and relaxing it with the learned potential PET-OMat", "space_group": "R3m", "cell": {"a": 8.312, "c": 11.613}, "sites": [["Ag", "9b", 0.1495, 0.8505, 0], ["Te", "3a", 0, 0, 0.6606], ["Se", "9b", 0.1583, 0.8417, 0.765], ["Cl", "3a", 0, 0, 0.3147]]}}, "notes_on_the_results": {"notes": ["DFT reaches this structure both by itself and after a learned potential has taken the relaxation's first steps. No distortion of lower symmetry was looked for, except any that an order of spins or orbitals brings, so the crystal may be unstable against one.", "Through its 3 Se and 1 Cl, Ag shares corners with 8 Ag (Ag–Se/Cl–Ag 83 to 122°) and 3 Te. Through its 3 Se, Te shares corners with 9 Ag.", "The formation energy is relative to fcc Ag, trigonal Te, trigonal Se and Cl₂ molecules.", "No moments survive from a start with parallel spins.", "The band gap is indirect, from the zone-boundary point k = (0, 0, 1.5) to a point near k = (0, 0, 0.82). The least direct gap lies at the zone-boundary point k = (0, 0, 1.5). Here k is in the reciprocal axes of the conventional cell."], "on_the_method": {"known_error": "On compounds with a large volume per atom in our tests, it missed measured formation enthalpies by 0.06 eV per atom and volumes by 1.7% on average. Its competing phases and elements may have used any of our builds. Put on one zero, their energies agreed within 0.13 meV per atom in nine of ten, but about one magnetic run in fifty ended in another state."}}, "run_times": {"relaxation_and_ground_state": ["The learned potential PET-MAD, first guess at the structure, which DFT may not use (8 atoms): 13 s on 4 vCPUs (AMD EPYC).", "r²SCAN+rVV10 single point, 4 runs (8 atoms): from 9 s to 14 s (both of those: 50 k-points, spin-polarised) on 4 vCPUs, summing to 43 s.", "r²SCAN+rVV10 relaxation, 2 runs (8 atoms): 8 s (32 k-points, 6 steps) and 12 s (50 k-points, 8 steps) on 4 vCPUs (AMD EPYC).", "r²SCAN+rVV10 single point with band energies, 2 runs (8 atoms, 50 k-points): 15 s (bands at 14 k-points) and 22 s (bands at 35 k-points) on 4 vCPUs (Intel Xeon).", "r²SCAN+rVV10+SOC single point with band energies (8 atoms, 32 k-points, bands at 9 k-points): 9 s on 16 vCPUs (AMD EPYC).", "Together these used 9.9 vCPU-minutes."]}}